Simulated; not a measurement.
{"formula": "Mg5NiCu4", "space_group": "P4/mmm", "property": "optical response and colour of a metal", "method": {"name": "r²SCAN", "program": "dft", "known_error": "In our tests on 21 metals, its reflectance near 633 nm missed the measured one by 4 percentage points in the median, but by 19 to 28 in copper, TiN and AuAl₂, and in an earlier test by 38 in VN."}, "notes": ["The spectrum is that of independent particles, without local fields or spin–orbit coupling. The free electrons' damping isn't calculated, but taken as 0.1 eV. The transitions between bands are smeared by 0.1 eV, and their lifetimes, which would smooth peaks and dips, are left out.", "A reflectance is a flat surface's at normal incidence, and the colour is that of its mirror reflection in daylight. They and ε are means over polarisations. The film is free-standing and has that mean ε, and the sunlight is AM1.5G. The sphere is far smaller than the wavelength, and a value for a range is a mean over photon energy. The dip is the lowest clear local minimum from 390 to 750 nm, and its place is only rough.", "r²SCAN puts the filled d bands of Cu too high, so any transitions from them begin too low, in a true metal by some tenths of an eV. These are the figures of the magnetic order that is given, and can change much with that order. The plasma energy and colour can be far off if the moments are false.", "The lowest plasmon is taken as the first energy at which ε₁ rises through zero with an ε₂ under 2, or under 5 if that zero is sharp. The strongest peak of energy loss can lie far higher. Over 8 eV ε₁ often grazes zero, so the plasmon can be many eV wide, and another zero could have counted. Its energy hasn't been tested against measurement."], "caution": "The crystal's structure or ground state is in some doubt; see the notes after the results.", "structure": {"cell": {"a": 3.086, "c": 15.633}, "sites": [["Mg", "1a", 0, 0, 0], ["Mg", "2g", 0, 0, 0.2024], ["Mg", "2g", 0, 0, 0.4054], ["Ni", "1d", 0.5, 0.5, 0.5], ["Cu", "2h", 0.5, 0.5, 0.1008], ["Cu", "2h", 0.5, 0.5, 0.305]], "relaxed_in": "r²SCAN", "starting_structure": "a calculated one from the Alexandria database"}, "values": {"unscreened_plasma_energy_of_free_electrons_eV": 7.45, "least_unscreened_plasma_energy_over_polarisations_eV": 7.15, "polarisation_of_plasmon_and_onset": "none, as they are those of the mean ε", "lowest_plasmon_eV": 13.73, "interband_onset_eV": null, "reflectance_percent": {"450 nm": 74, "550 nm": 75, "633 nm": 71, "650 nm": 70}, "permittivity_at_633_nm": {"ε1": -15, "ε2": 19}, "dip_in_reflectance": {"wavelength_nm": 660, "reflectance_percent": 70}, "interband_ε2": {"0.5 eV": 57, "0.75 eV": 34, "1 eV": 20, "1.25 eV": 15, "1.5 eV": 15, "2 eV": 19, "3 eV": 6.1, "5 eV": 3.4}, "plasmonic_quality_−ε1/ε2_at_633_nm": 0.76, "colour_CIELAB": {"L*": 89, "a*": -2, "b*": 0, "C*": 2}, "sunlight_absorbed_by_an_opaque_piece_percent": 21, "daylight_through_a_10_nm_film_percent": 23, "width_of_hyperbolic_range_eV": 0.0, "absorption_of_a_small_sphere_in_water_um2_per_um3": {"400 to 700 nm": 15, "700 to 1350 nm": 3.1}, "mean_interband_ε2_from_800_to_2500_nm": 25}, "ground_state": {"method": "r²SCAN", "program": "dft", "energy_above_hull_meV_per_atom": 58, "magnetic_order": "ferromagnetic", "kind_of_order_is_decided_in_this_method": false}, "notes_on_the_results": {"notes": ["The free electrons' plasma energy is 7.45 eV (7.6 across c and 7.1 along c). With the transitions between bands, the lowest plasmon lies at 13.73 eV, where the mean ε₁ rises through zero and ε₂, with the free electrons' part, is 0.60.", "Up to 8 eV, the mean ε₂ of the transitions between bands has a local peak of 19 at 2.0 eV. It is already over 1 at 0.3 eV, the lowest energy that is looked at, so no onset is given. A clear window, in which it stays under 1 just above the plasmon, is looked for only where the plasmon lies under 5 eV.", "At 633 nm, depending on the polarisation, it reflects 70% across c and 73% along c, a contrast of 3 points.", "The absorption of a small sphere of it in water has no strong, clear peak between 0.5 and 5 eV, but rises to 157 μm² per μm³ by 5 eV. The sphere's plasmon needs ε₁ near −3.5 and a small ε₂.", "The remaining notes are on the crystal's structure and ground state.", "The magnetic order is undecided, since the lowest states are too close to rank with confidence. DFT often gives a metal weak moments that the real one lacks, so this one's may not be real."]}, "run_times": {"this_property": ["r²SCAN single point with independent-particle optics (10 atoms, 576 k-points, 288-point k-mesh for the optics, 126 bands, k·p interpolation between the k-points, spin-polarised): 3.2 min on 4 vCPUs (AMD EPYC)."]}}